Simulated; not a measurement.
{"formula": "TiPtBi", "space_group": "R-3m", "property": "Bader charges", "method": {"name": "r²SCAN+rVV10, with Bader's analysis of the density", "program": "our DFT code", "known_error": "In our tests on over 100 crystals, our DFT code's and VASP's mean charges of an element differed by 0.01 e in the median, and by about 0.3 e at most, in perchlorates, where our DFT code's match a calculation with all the electrons."}, "notes": ["A Bader charge is not an oxidation state: in a salt it's usually smaller, and in an alloy it also counts how the atoms share the space.", "Our own script averages the atoms' charges, and gives any maximum of the density on a bond between two like atoms of a non-metal or metalloid to those atoms.", "Electrons between the atoms, as in an electride, count as an atom's unless the density has a maximum there.", "The values leave out spin–orbit coupling."], "structure": {"cell": {"a": 4.428, "c": 24.624}, "sites": [["Ti", "6c", 0, 0, 0.1279], ["Pt", "6c", 0, 0, 0.2273], ["Bi", "6c", 0, 0, 0.3883]], "relaxed_in": "r²SCAN+rVV10", "starting_structure": "a calculated one from the Alexandria database"}, "values": {"mean_charges_e": {"Ti": 1.57, "Pt": -1.64, "Bi": 0.07}, "mean_basin_volumes_Å3": {"Ti": 10.6, "Pt": 27.4, "Bi": 31.7}}, "ground_state": {"method": "r²SCAN+rVV10", "program": "our DFT code", "energy_above_hull_meV_per_atom": 83, "magnetic_order": "none"}, "run_times": {"this_property": ["Our DFT code, r²SCAN+rVV10 single point with Bader charges (6 atoms, 722 k-points): 34 s on 4 vCPUs (Intel Xeon)."]}}